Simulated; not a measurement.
{"formula": "AgAlS2", "space_group": "I-42d", "property": "phonon-limited carrier mobility", "of": {"carriers": "electrons"}, "method": {"name": "Iterated Boltzmann equation with all phonons and electron–phonon matrix elements in PBEsol at the structure given, dipoles and quadrupoles included, on bands that our own script fitted to HSE06's, without spin–orbit coupling", "program": "ABINIT 10.8.3, and our DFT code for HSE06's bands", "known_error": "It leaves out defects, dopants and two-phonon scattering, and in our tests on ten mobilities it gave 0.7 to 3.2 times the measured value, and typically 1.7 times."}, "notes": ["Values without an axis are means over directions.", "The acoustic phonons' share is that of the resistivity's mean over directions, on the coarser mesh of wavevectors.", "The remaining notes are on the crystal's structure and ground state.", "r²SCAN puts Cu's and Ag's filled d levels too high, so such a compound's gap is typically 0.6 to 1.1 eV too narrow, and can close."], "caution": "Some of these results are doubtful; see the notes after them.", "values": {"drift_mobility_300K_cm2_per_V_s": 330, "drift_mobility_by_axis_300K_cm2_per_V_s": {"a": 320, "c": 340}, "weighted_mobility_300K_cm2_per_V_s": 39, "diffusion_coefficient_300K_cm2_per_s": 8.5, "momentum_relaxation_time_300K_fs": 47, "acoustic_branches_share_of_resistance_to_nearest_5_percent": 5, "conductivity_mass_300K_in_electron_masses": 0.25, "density_of_states_mass_of_all_valleys_300K_in_electron_masses": 0.24, "effective_density_of_states_300K_1e19_per_cm3": 0.3, "modelled_seebeck_coefficient_at_1e18_per_cm3_300K_microvolt_per_K": -270, "modelled_highest_power_factor_300K_microwatt_per_cm_K2": 5.0, "electronic_permittivity": 5.1, "static_permittivity": 7.6, "highest_phonon_energy_meV": 61}, "structure": {"cell": {"a": 5.731, "c": 10.342}, "sites": [["Ag", "4a", 0, 0, 0], ["Al", "4b", 0, 0, 0.5], ["S", "8d", 0.2952, 0.25, 0.125]], "relaxed_in": "r²SCAN", "starting_structure": "a measured one from the Crystallography Open Database"}, "ground_state": {"method": "r²SCAN", "program": "our DFT code", "energy_above_hull_meV_per_atom": 0, "magnetic_order": "none"}, "notes_on_the_results": {"notes": ["The electrons lie in one valley at Γ.", "The permittivities are PBEsol's, with its gap widened by 1.32 eV, as much as HSE06 widens it between PBEsol's edges. 1/ε∞ − 1/ε₀, together with the polar phonons' energy, sets how strongly those of long wavelength scatter. At shorter wavelengths the scattering keeps more of PBEsol's own screening.", "The Seebeck coefficient and the power factor are from a model with these carriers alone, in which the conductivity is a power of the energy, fitted to the Boltzmann equation's solution. The power factor is the highest within the doping that the model covers, at about 4 × 10¹⁸ per cm³. The model leaves out scattering by dopants, screening by their carriers, and phonon drag. In our tests on 19 samples of seven crystals, within the doping that it covers, it gave 0.3 to 1.4 times the measured Seebeck coefficients, and typically 0.8 times. It gave 1.2 to 6 times four measured power factors. Whether a crystal with so wide a gap can be doped that far isn't calculated. With a third as many wavevectors the power factor is 8% higher.", "With PBEsol's own bands (conductivity mass 0.23 mₑ) and electronic permittivity (6.0), the mobility would be about 1.4 times as high. With a third as many wavevectors for the carriers, the mobility is 11% higher, so a finer mesh would probably lower it further."]}, "run_times": {"this_property": ["ABINIT, PBEsol search for band valleys with its ground state (8 atoms): 3.7 min on 32 vCPUs (AMD EPYC).", "ABINIT, PBEsol DFPT electron–phonon coupling with its ground state and iterative Boltzmann mobilities (8 atoms, 3×3×3 q-mesh, k-meshes up to 62×62×62 near the band edge): 33 min on 60 vCPUs (AMD EPYC)."]}}